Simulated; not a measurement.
{"formula": "CaLa2Y3Te6", "space_group": "C2/m", "property": "Bader charges", "method": {"name": "r²SCAN+rVV10, with Bader's analysis of the density", "program": "our DFT code", "known_error": "In our tests on over 100 crystals, our DFT code's and VASP's mean charges of an element differed by 0.01 e in the median, and by about 0.3 e at most, in perchlorates, where our DFT code's match a calculation with all the electrons."}, "notes": ["Sites are numbered by element in the order of the structure's list, and are given only where an element's atoms differ by 0.05 e or more.", "A Bader charge is not an oxidation state: in a salt it's usually smaller, and in an alloy it also counts how the atoms share the space.", "Our own script averages the atoms' charges, and gives any maximum of the density on a bond between two like atoms of a non-metal or metalloid to those atoms.", "Electrons between the atoms, as in an electride, count as an atom's unless the density has a maximum there.", "The values leave out spin–orbit coupling."], "values": {"mean_charges_e": {"Ca": 1.43, "La": 1.42, "Y": 1.68, "Te": -1.55}, "charges_of_unlike_sites_e": {"Te1": -1.61, "Te2": -1.54, "Te3": -1.5}, "mean_basin_volumes_Å3": {"Ca": 14.7, "La": 24.9, "Y": 17.3, "Te": 42.4}}, "structure": {"cell": {"a": 19.395, "b": 4.417, "c": 8.91, "beta": 103.53}, "sites": [["Ca", "2a", 0, 0, 0], ["La", "4i", 0.3284, 0, 0.6601], ["Y", "2c", 0, 0, 0.5], ["Y", "4i", 0.3291, 0, 0.1696], ["Te", "4i", 0.1601, 0, 0.5915], ["Te", "4i", 0.1653, 0, 0.0704], ["Te", "4i", 0.4967, 0, 0.2506]], "relaxed_in": "r²SCAN+rVV10", "starting_structure": "a calculated one from the Alexandria database"}, "ground_state": {"method": "r²SCAN+rVV10", "program": "our DFT code", "energy_above_hull_meV_per_atom": 17, "magnetic_order": "none"}, "run_times": {"this_property": ["Our DFT code, r²SCAN+rVV10 single point with Bader charges (12 atoms, 288 k-points): 26 s on 16 vCPUs (AMD EPYC)."]}}